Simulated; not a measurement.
{"formula": "Zr2CoRhAs2", "space_group": "Pm", "property": "spin–orbit splittings at the band edges", "method": {"name": "r²SCAN with spin–orbit coupling", "program": "dft", "known_error": "In our tests on 11 semiconductors with no atom heavier than tellurium, r²SCAN's split-off energies were typically 5% under the measured ones (in Carrier and Wei, arXiv:cond-mat/0403409), while its gaps are usually too narrow, and its spin splittings have had only one test against measurement (Sakano et al., arXiv:1205.3005)."}, "notes": ["The bands, and so the gap, were made self-consistent with spin–orbit coupling, with no atom moved.", "Coordinates of k are in the reciprocal axes of the conventional cell.", "The remaining notes are on the crystal's structure and ground state.", "r²SCAN puts the magnetic metals Cr, Fe and Co too low in energy beside many of their compounds, so one that has been made can seem unstable, most of all where that element is among its competing phases.", "The gap in r²SCAN is typically 20 to 30% too narrow, by our tests."], "structure": {"cell": {"a": 7.292, "b": 4.194, "c": 13.94, "beta": 99.76}, "sites": [["Zr", "1a", 0, 0, 0], ["Zr", "1a", 0.2407, 0, 0.7484], ["Zr", "1a", 0.4882, 0, 0.4875], ["Zr", "1a", 0.7518, 0, 0.2484], ["Zr", "1b", 0.2354, 0.5, 0.2462], ["Zr", "1b", 0.4805, 0.5, 0.9935], ["Zr", "1b", 0.7386, 0.5, 0.7442], ["Zr", "1b", 0.9891, 0.5, 0.4877], ["Co", "1a", 0.0563, 0, 0.1851], ["Co", "1a", 0.3007, 0, 0.9333], ["Co", "1a", 0.8042, 0, 0.4295], ["Co", "1b", 0.3013, 0.5, 0.4283], ["Rh", "1a", 0.5504, 0, 0.6795], ["Rh", "1b", 0.0519, 0.5, 0.6807], ["Rh", "1b", 0.5548, 0.5, 0.1836], ["Rh", "1b", 0.8036, 0.5, 0.9343], ["As", "1a", 0.1178, 0, 0.3688], ["As", "1a", 0.3591, 0, 0.1192], ["As", "1a", 0.6066, 0, 0.8723], ["As", "1a", 0.8626, 0, 0.6107], ["As", "1b", 0.1217, 0.5, 0.8728], ["As", "1b", 0.3608, 0.5, 0.6103], ["As", "1b", 0.6171, 0.5, 0.3726], ["As", "1b", 0.8758, 0.5, 0.1244]], "relaxed_in": "r²SCAN", "starting_structure": "a calculated one from the Open Quantum Materials Database"}, "values": {"r²SCAN_gap_without_the_coupling_eV": 1.14, "r²SCAN_gap_with_the_coupling_eV": 1.11, "valence_top_at": "Γ", "conduction_bottom_at": "near k = (0.5, 0.5, −0.46)", "valence_spin_splitting_meV": 0, "valence_spin_splitting_coefficient_α_eV_Å": "under 0.05", "conduction_spin_splitting_meV": 1, "conduction_spin_splitting_coefficient_α_eV_Å": "under 0.05"}, "ground_state": {"method": "r²SCAN", "program": "dft", "energy_above_hull_meV_per_atom": 20, "magnetic_order": "none"}, "notes_on_the_results": {"notes": ["Without the coupling, neither edge is a threefold level that lies clear of the other bands, so no split-off energy is given.", "Spins at the valence edge: the band's two branches lie within 1 meV of each other. Near Γ they have no splitting that is linear in k, or one with a coefficient under 0.05 eV Å. The fit gives about 0.033, which is too small to be resolved here.", "Spins at the conduction edge: the band's two branches lie within 1 meV of each other. Near the zone-boundary point k = (0.5, 0.5, −0.5) they have no splitting that is linear in k, or one with a coefficient under 0.05 eV Å. The fit gives about 0.040, which is too small to be resolved here."]}, "run_times": {"this_property": ["r²SCAN+SOC single point with band energies (24 atoms, 24 k-points, with a search for the band edges over many further k-points): 3.7 min on 16 vCPUs (AMD EPYC)."]}}